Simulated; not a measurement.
{"formula": "BaMo6Se8", "space_group": "R-3", "property": "electric field gradients and quadrupole couplings", "method": {"name": "r²SCAN", "program": "dft", "known_error": "In our tests on 74 crystals, 83 quadrupole couplings of various elements lay typically 10% from the measured ones, and within 25% four times in five, though small ones can be far off."}, "notes": ["The gradients are for atoms at rest. Vzz is the tensor's principal value of largest size. A coupling is the size of eQVzz/h, for the isotope's tabulated quadrupole moment Q (Stone, IAEA, INDC(NDS)-0833, 2021). A site's number counts its element's sites in the structure's order."], "caution": "Some of these results are doubtful; see the notes after them.", "structure": {"cell": {"a": 9.724, "c": 12.381}, "sites": [["Ba", "3a", 0, 0, 0], ["Mo", "18f", 0.0101, 0.1625, 0.4112], ["Se", "6c", 0, 0, 0.2508], ["Se", "18f", 0.0113, 0.3695, 0.2499]], "relaxed_in": "r²SCAN", "starting_structure": "a calculated one from the Alexandria database"}, "values": {"sites": {"Ba": {"Vzz_1e21_V_per_m2": -7.26, "asymmetry": 0.0, "Vzz_axis": "along c (towards a neighbouring Se)", "isotope": "137Ba", "quadrupole_coupling_size_MHz": 41.4, "highest_NQR_line_MHz": 20.7}, "Mo": {"Vzz_1e21_V_per_m2": -3.17, "asymmetry": 0.54, "isotope": "95Mo", "quadrupole_coupling_size_MHz": 1.69, "highest_NQR_line_MHz": 0.481}, "Se1": {"Vzz_1e21_V_per_m2": -1.38, "asymmetry": 0.0}, "Se2": {"Vzz_1e21_V_per_m2": 7.57, "asymmetry": 0.93}}}, "ground_state": {"method": "r²SCAN", "program": "dft", "energy_above_hull_meV_per_atom": 8, "magnetic_order": "none"}, "notes_on_the_results": {"notes": ["At Mo, Se1 and Se2, a coarser mesh of k-points may change the gradient by up to a quarter, or by 0.04 × 10²¹ V/m² where it is small.", "Where the asymmetry is near 1, Vzz's sign and axis say little.", "The remaining notes are on the crystal's structure and ground state.", "The ground state's Fermi level lies about 0.2 eV below a gap of about 1.2 eV, with 2 holes between them for every 15 atoms."]}, "run_times": {"this_property": ["r²SCAN single point with electric field gradients, 2 runs (15 atoms): 15 s (648 k-points) and 18 s (250 k-points) on 16 vCPUs."]}}